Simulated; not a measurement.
{"formula": "BaO2", "space_group": "I4/mmm", "property": "core-level shift in X-ray photoemission", "of": {"line": "O 1s", "reference": "IrO₂, in space group 136"}, "method": {"name": "r²SCAN without spin–orbit coupling, with a core electron taken out of one atom in a supercell of 48 atoms, and the valence electrons relaxed (ΔSCF). Our own script subtracts the reference crystal's result", "program": "VASP 6.6.1, with our DFT code and pydefect 0.10.1 for a charged supercell's images", "known_error": "In our tests on 16 lines of oxides with a gap, 11 shifts were 0.4 to 1.5 eV above the measured ones, by 1.1 on average, and the others, which were Ti's and those of the narrow-gap Bi₂O₂Se, were up to 0.8 below them."}, "notes": ["The hole leaves the supercell charged. The screening part includes a correction of +0.67 eV for its periodic images, with the electrons' permittivity of 3.3 to 3.5 that our DFT code gives in r²SCAN.", "Counted from the valence band's top, as the known error's measurements of such crystals are too, a shift tells as much of that top as of the atom's charge. Counted from the Fermi level, as most spectra are, the line would lie higher by up to that top's real distance from the conduction band. The top is r²SCAN's, whose error differs between kinds of state, so a small shift between two crystals with unlike tops may be the functional's.", "A positive shift is a higher binding energy than the reference's. The initial-state part is from the level's depth in the ground state, and the screening part is positive where the hole is screened less well than in the reference. Satellites, vibrations and surfaces are left out.", "The level's depth is from the crystal's own cell, and the screening part from two runs of the supercell with the same settings, with the hole and without. There the hole's atom is a species of its own, and the others may have softer PAW files.", "The reference was calculated at its measured structure.", "The remaining notes are on the crystal's structure and ground state.", "The gap in r²SCAN is typically 20 to 30% too narrow, by our tests."], "caution": "The crystal's structure or ground state is in some doubt; see the notes after the results.", "structure": {"cell": {"a": 3.81, "c": 6.858}, "sites": [["Ba", "2a", 0, 0, 0], ["O", "4e", 0, 0, 0.3921]], "relaxed_in": "r²SCAN", "starting_structure": "a measured one from the Crystallography Open Database"}, "values": {"binding_energy_from_the_valence_band_top_eV": 530.57, "binding_energy_shift_eV": 0.57, "initial_state_part_eV": -1.43, "screening_part_eV": 2.0, "counted_from": "the valence band's top", "reference_counted_from": "the Fermi level"}, "ground_state": {"method": "r²SCAN", "program": "our DFT code", "energy_above_hull_meV_per_atom": 0, "magnetic_order": "none"}, "notes_on_the_results": {"notes": ["The remaining notes are on the crystal's structure and ground state.", "Learned potentials relaxed some other structures of this formula and put them higher, and DFT didn't calculate them, so one may still be lower."]}, "run_times": {"this_property": ["Our DFT code, r²SCAN DFPT permittivity and Born charges with their ground state (3 atoms, 432 k-points, 432-point k-mesh for the density and further k-points of its own for the field's response): 6 s on 4 vCPUs (AMD EPYC).", "pydefect, image-charge correction: 1 s on 4 vCPUs (AMD EPYC).", "Its runs, timed or not, include those on its reference."]}}